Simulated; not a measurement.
{"formula": "CaMgSi", "space_group": "Pnma", "property": "relaxed structure and ground state", "method": {"name": "rev-vdW-DF2", "program": "VASP 6.6.1", "in_general": "The crystal is relaxed with density functional theory in VASP, a plane-wave PAW code, using rev-vdW-DF2, a nonlocal van der Waals functional, with spin. DFT starts from a learned potential's guess (PET-MAD or PET-OMat) where that lies near the starting structure, and from the starting structure too where the guess goes far. A few collinear magnetic orders are tried wherever a moment survives, and the relaxation keeps the starting symmetry unless such an order lowers it. All this is at 0 K, for perfectly ordered crystals, without zero-point energy, spin–orbit coupling or a Hubbard U. VASP gives the energies, forces and stresses, and our own optimiser moves the atoms and the cell, with the stress corrected for the finite cutoff."}, "values": {"volume_Å3_per_atom": 22.51, "density_g_per_cm3": 2.27, "formation_energy_eV_per_atom": -0.483, "band_gap_eV": 0.0, "magnetic_order": "none"}, "structure": {"cell": {"a": 7.417, "b": 4.408, "c": 8.263}, "sites": [["Ca", "4c", 0.0194, 0.25, 0.1807], ["Mg", "4c", 0.1447, 0.25, 0.5634], ["Si", "4c", 0.2689, 0.25, 0.8845]], "relaxed_in": "rev-vdW-DF2", "starting_structure": "a measured one from the Crystallography Open Database", "before_relaxation": {"space_group": "Pnma", "cell": {"a": 7.475, "b": 4.427, "c": 8.315}, "sites": [["Ca", "4c", 0.0194, 0.25, 0.1808], ["Mg", "4c", 0.1442, 0.25, 0.5638], ["Si", "4c", 0.2707, 0.25, 0.8856]]}}, "measured": ["Measured at an unlisted temperature: a = 7.475 Å, b = 4.427 Å and c = 8.315 Å (Whalen et al., Chemistry of Materials, 2010; COD 4000954). The relaxed volume is 1.8% smaller. In the measured cell, the relaxed fractional coordinates put every atom within 0.02 Å of its measured place."], "notes_on_the_results": {"notes": ["Relaxed CaMgSi: space group Pnma, 12 atoms in the primitive cell, 22.51 Å³ per atom, 2.27 g/cm³", "Neighbours: Ca has 5 Si (1 at 3.07, 2 at 3.12 and 2 at 3.19 Å), 6 Mg at 3.29 to 3.46 Å and 2 Ca at 3.72 Å. Mg has 4 Si (2 at 2.73, 1 at 2.81 and 1 at 2.82 Å), 2 Mg at 3.25 Å and 6 Ca at 3.29 to 3.46 Å. Si has 4 Mg (2 at 2.73, 1 at 2.81 and 1 at 2.82 Å) and 5 Ca (1 at 3.07, 2 at 3.12 and 2 at 3.19 Å).", "Formation energy: −0.483 eV per atom, from fcc Ca (space group Fm-3m), hcp Mg (space group P6_3/mmc) and Si (space group Fd-3m).", "Magnetism: no moments survive from a start with parallel spins.", "Band gap (rev-vdW-DF2): none, as the valence and conduction bands overlap, by at least 0.07 eV. The density of states at the Fermi level, averaged over about 0.1 eV, is 0.04 per eV per atom."]}, "run_times": {"this_calculation": ["VASP, rev-vdW-DF2 single point, 2 runs (12 atoms): 62 s (24 k-points, spin-polarised, light settings) and 2.1 min (168 k-points) on 16 vCPUs.", "The learned potential PET-OMat, finite-difference Hessian to precondition DFT's relaxation (12 atoms): 12 s on 4 vCPUs (AMD EPYC).", "VASP, rev-vdW-DF2 relaxation (12 atoms, 72 k-points, 4 steps): 4.5 min on 16 vCPUs (AMD EPYC).", "VASP, rev-vdW-DF2 single point with band energies (12 atoms, 168 k-points, bands at 413 k-points): 10 min on 16 vCPUs (AMD EPYC).", "Together these used 4.7 vCPU-hours."]}}